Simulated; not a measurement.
{"case": "Co in place of Ti at the interface of Ti₅Si₃(0001) on Si(111)", "method": "The results below are calculated by density functional theory, and not measured. Each follows the name of its functional. The learned potential PET-MAD relaxed 208 starting structures. From its lowest, undistorted sites and displacements of the best, r²SCAN in our DFT code (PAW, 500 eV, Gaussian smearing of 0.1 eV) relaxed 31 to 0.02 eV/Å on a shifted 3×3 k-mesh, and gave the listed sites' values on 6×6. The slab has a dipole correction. Its two ends are held, at the distance that PET-MAD's relaxation or else the clean cell gave, unless r²SCAN's stress across it was over 0.3 GPa and so reset that. HSE06, also in our DFT code, ran on the whole cell at r²SCAN's structures. Its value is its difference from r²SCAN on 4×4, added to r²SCAN's. Taking that on 3×3 instead moves the energies and shifts that are given by up to 0.01 eV. For 4 of HSE06's sites our DFT code warned that a state with a gap or unpaired electrons might lie lower, which wasn't pursued. Band edges are the bulk crystal's in the same functional, placed in the cell by the potential at its atoms. For the lower density, only each region's lowest site, and any undistorted rival of a distorted one, were relaxed again by r²SCAN in a wider cell, with spin where they had it and values on 3×3. The meshes leave a change of under about 0.03 eV between the densities unresolved. A site has spin only where a moment is given. Nothing has spin–orbit coupling.", "check_against_measurements": "This method failed its check against measurements: r²SCAN missed 14 segregation and partition energies at silicides and germanides by 0.46 eV (root mean square), against 0.28 eV for guessing zero, though nearly all of those rest on one study each and about half weren't at equilibrium. Its shifts at the lowest site missed 22 measured changes in the effective barrier, mostly at unknown densities of dopant, by 0.26 eV, against 0.29 eV for guessing no change, and had the right sign for only 11 of the 15 that were 0.1 eV or more. No measurement tested the segregation energy from the semiconductor's interior, which site is lowest, the barriers themselves, or any value in HSE06 or at the lower density.", "numerical_checks": "In 24 cases at contacts, r²SCAN single points in VASP came within 0.08 eV of our DFT code's for one segregation energy each and any shift, and a finer k-mesh moved those by up to 0.04 eV. A longer search found no lower site for that energy but for a form of Se in Si that only a dense sheet can take. A slab thinner by a fifth moved four dopants' energies at one contact by up to 0.07 eV from the semiconductor's interior and 0.13 eV from the metal's.", "limits": "This is one ordered interface at 0 K, with one dopant atom in each cell. It has no steps, dislocations, vacancies, clusters or second phases, which can dominate a real sample, and nothing tests whether so much of the dopant would dissolve.", "interface": "Calculated figures here are r²SCAN's, unless another method is named. Ti₅Si₃ (Mn₅Si₃ type, space group P6_3/mcm, with a = 7.45 and c = 5.11 Å before straining) is laid with its (0001) face on Si(111), and its [1 −1 0 0] direction along the semiconductor's [1 1 −2]. The semiconductor has r²SCAN's own lattice, and the contact is strained to fit it, by +3.4% both along that direction and across it. That leaves it under a mean tension of 7.8 GPa, which a relaxed film lacks. That stress lowers a dopant's energy inside the contact by about 0.24 eV for each 5 Å³ that it adds, and does the opposite for one that shrinks the crystal. This orientation was picked because it fits a small cell, and needn't be the one in which a real film grows. The Si ends in a plane of 3 Si (a whole one has 4). The next plane has 3 Ti and 3 Si, and the one over it 2 Ti and 1 Si. At the interface, 1 Si lies off the contact's own sites, and is counted with it. The bonds from the semiconductor to the contact, up to 1.2 times the sum of the covalent radii, are 12 Si–Ti of 2.56 to 3.01 Å and 3 Si–Si of 2.37 to 2.53 Å. The slab has 29 Å of the semiconductor under 16 Å of the contact. The contact's far face is held on the strained crystal's sites, and is bare. The clean slab is calculated without spin, though r²SCAN would give the contact moments of up to 0.5 μB an atom. Hydrogen closes every bond of the semiconductor's far face. The learned potential PET-MAD searched over where each crystal ends and how the two lie, with single atoms of Ti and Si added or removed, and r²SCAN relaxed 10 of its lowest structures. The lowest of those was taken. Short anneals with that potential then found no lower arrangement of the same atoms. The search may have missed a lower structure, and kept only abrupt ones, so any mixing or further reaction of the two crystals is left out. The structure wasn't compared with a measured one.", "definitions": "The segregation energy is that of the cell with Co on the lowest site found at the interface, less that with it on the lowest found in one side's interior, both in place of Ti. It is negative where the dopant prefers the interface, which reaches from about 2.7 Å under the boundary to 4.1 Å over it. The boundary is the height at which Si, below, meets Ti₅Si₃. The energies in sites count from that lowest site at the interface. Every cell is neutral and has one dopant, so in an interior too the dopants form a sheet. Its carriers can pass to the other side, 1 to 2 nm away, so that reference isn't a bulk crystal's at a set Fermi level. The shift is the doped cell's barrier for electrons less the clean cell's, from the electrostatic potential at the deep atoms of each side, so that it includes any band bending in the first 1 to 2 nm. The barrier for holes changes by as much the other way. A barrier lies between the Fermi level and a band edge of bulk Si, and is negative where the Fermi level is in that band. Co was also tried in place of Si or as an interstitial, with DFT only where the potential put that near the lowest. Sites that replace different atoms are compared at the chemical potentials that the crystals Si and Ti₅Si₃ set.", "warnings": ["In r²SCAN the fit leaves Ti₅Si₃ under a mean tension of 7.8 GPa, which can move a misfitting dopant's energy there by tenths of an eV from a relaxed film's.", "Some of these results are doubtful; see the notes after them."], "dopant_density_in_1e14_per_cm2": 1.95, "segregation_energy_eV": {"from the interior of Ti₅Si₃": {"r2SCAN": null, "HSE06": null}}, "electron_barrier_shift_eV": {"r2SCAN": -0.09, "HSE06": -0.1}, "lowest_site_at_the_interface": {"relaxed_in": "r2SCAN", "place": "the first atomic layer of Ti₅Si₃", "sort": "in place of Ti", "height_over_the_boundary_A": 0.0, "neighbours": "7 Si at 2.29 to 2.68 Å and 1 Ti at 3.29 Å", "replaces_atom": 86, "moved_off_that_site_A": 0.6}, "barriers_eV": {"r2SCAN": {"clean": {"for electrons": 0.5, "for holes": 0.28}, "doped": {"for electrons": 0.41, "for holes": 0.37}}, "HSE06": {"clean": {"for electrons": 0.67, "for holes": 0.49}, "doped": {"for electrons": 0.57, "for holes": 0.59}}}, "at_a_lower_density_in_r2SCAN": {"dopant_density_in_1e14_per_cm2": 0.49, "segregation_energy_eV": {"from the interior of Ti₅Si₃": null}, "electron_barrier_shift_eV": -0.03, "neighbours_at_the_interface": "7 Si at 2.28 to 2.69 Å"}, "over_all_sorts_of_site_in_r2SCAN": {"lowest_sort": {"at the interface": "as an interstitial", "inside Si": "in place of Si", "inside Ti₅Si₃": "as an interstitial"}, "segregation_energy_eV": {"from the interior of Si": -2.49, "from the interior of Ti₅Si₃": -0.55}, "electron_barrier_shift_eV": 0.05}, "sites": [{"relaxed_in": "r2SCAN", "place": "the interior of Si", "sort": "in place of Si", "height_over_the_boundary_A": -13.9, "neighbours": "4 Si at 2.23 to 2.24 Å", "replaces_atom": 54, "counts_as_the_interface": false, "energy_eV": {"r2SCAN": 2.06}, "raises_the_upper_ends_levels_against_the_lowers_by_eV": {"r2SCAN": -0.16}}, {"relaxed_in": "r2SCAN", "place": "the interior of Si", "sort": "as an interstitial", "height_over_the_boundary_A": -13.6, "neighbours": "6 Si at 2.27 to 2.32 Å", "counts_as_the_interface": false, "energy_eV": {"r2SCAN": null}}, {"relaxed_in": "r2SCAN", "place": "the interface", "sort": "as an interstitial", "height_over_the_boundary_A": -0.6, "neighbours": "6 Si at 2.20 to 2.42 Å and 3 Ti at 2.67 to 2.98 Å", "counts_as_the_interface": true, "energy_eV": {"r2SCAN": -0.44, "HSE06": -0.46}, "electron_barrier_shift_eV": {"r2SCAN": 0.05, "HSE06": 0.05}}, {"relaxed_in": "r2SCAN", "place": "the interface", "sort": "as an interstitial", "height_over_the_boundary_A": -0.1, "neighbours": "6 Si at 2.25 to 2.85 Å and 3 Ti at 2.42 to 3.09 Å", "largest_move_of_another_atom_A": 0.7, "counts_as_the_interface": true, "energy_eV": {"r2SCAN": -0.4}, "electron_barrier_shift_eV": {"r2SCAN": -0.1}}, {"relaxed_in": "r2SCAN", "place": "the first atomic layer of Ti₅Si₃", "sort": "in place of Ti", "height_over_the_boundary_A": 0.0, "neighbours": "7 Si at 2.29 to 2.68 Å and 1 Ti at 3.29 Å", "replaces_atom": 86, "moved_off_that_site_A": 0.6, "counts_as_the_interface": true, "energy_eV": {"r2SCAN": 0.0, "HSE06": 0.0}, "electron_barrier_shift_eV": {"r2SCAN": -0.09, "HSE06": -0.1}}, {"relaxed_in": "r2SCAN", "place": "the first atomic layer of Ti₅Si₃", "sort": "in place of Ti", "height_over_the_boundary_A": 0.7, "neighbours": "9 Si at 2.31 to 3.09 Å and 2 Ti at 2.63 to 3.19 Å", "replaces_atom": 105, "moved_off_that_site_A": 0.4, "counts_as_the_interface": true, "energy_eV": {"r2SCAN": 0.31}, "electron_barrier_shift_eV": {"r2SCAN": -0.01}}, {"relaxed_in": "r2SCAN", "place": "the first atomic layer of Ti₅Si₃", "sort": "in place of Ti", "height_over_the_boundary_A": 1.5, "neighbours": "6 Si at 2.23 to 2.80 Å and 4 Ti at 2.76 to 2.98 Å", "replaces_atom": 106, "moved_off_that_site_A": 0.7, "counts_as_the_interface": true, "energy_eV": {"r2SCAN": 0.07, "HSE06": 0.11}, "electron_barrier_shift_eV": {"r2SCAN": 0.09, "HSE06": 0.1}}, {"relaxed_in": "r2SCAN", "place": "the second atomic layer of Ti₅Si₃", "sort": "in place of Ti", "height_over_the_boundary_A": 2.3, "neighbours": "5 Ti at 2.38 to 3.24 Å and 6 Si at 2.39 to 2.70 Å", "replaces_atom": 85, "counts_as_the_interface": true, "energy_eV": {"r2SCAN": null}, "electron_barrier_shift_eV": {"r2SCAN": null}}, {"relaxed_in": "r2SCAN", "place": "the third atomic layer of Ti₅Si₃", "sort": "in place of Ti", "height_over_the_boundary_A": 3.6, "neighbours": "5 Si at 2.23 to 2.40 Å and 4 Ti at 2.63 to 3.22 Å", "replaces_atom": 89, "moved_off_that_site_A": 0.6, "counts_as_the_interface": true, "energy_eV": {"r2SCAN": 0.34}, "electron_barrier_shift_eV": {"r2SCAN": -0.06}}, {"relaxed_in": "r2SCAN", "place": "the interior of Ti₅Si₃", "sort": "as an interstitial", "height_over_the_boundary_A": 6.0, "neighbours": "9 Ti at 2.21 to 3.13 Å and 3 Si at 2.88 to 2.90 Å", "counts_as_the_interface": false, "energy_eV": {"r2SCAN": 0.12}}, {"relaxed_in": "r2SCAN", "place": "the interior of Ti₅Si₃", "sort": "in place of Ti", "height_over_the_boundary_A": 7.2, "neighbours": "7 Ti at 2.48 to 3.25 Å and 6 Si at 2.58 to 2.65 Å", "replaces_atom": 108, "counts_as_the_interface": false, "energy_eV": {"r2SCAN": null}}, {"relaxed_in": "r2SCAN", "place": "the interior of Ti₅Si₃", "sort": "in place of Ti", "height_over_the_boundary_A": 9.8, "neighbours": "6 Ti at 2.45 to 3.23 Å and 6 Si at 2.57 to 2.65 Å", "replaces_atom": 115, "counts_as_the_interface": false, "energy_eV": {"r2SCAN": null, "HSE06": null}}], "change_in_an_electrons_potential_energy": {"about": "In r²SCAN, with the dopant on that lowest site: the median over the other atoms in slices of 4 Å, against the deep atoms of Si.", "height_over_the_boundary_A": [-29, -26, -22, -18, -14, -10, -6, -2, 2, 6, 10, 14, 16], "eV": [0.0, 0.0, 0.0, 0.0, 0.0, 0.0, 0.0, 0.02, 0.01, 0.1, 0.09, 0.1, 0.09]}, "why_null": ["For r²SCAN's segregation energy from Ti₅Si₃, HSE06's segregation energy from Ti₅Si₃, the lower density's energy from Ti₅Si₃, an energy in sites and a shift in sites: the dopant has a large moment, whose energy couldn't be told from that of the metal's turning magnetic."], "structures": {"about": "Cartesian positions in Å, both relaxed in r²SCAN. The doped one has the lowest site at the interface, and began from PET-MAD's relaxed structure. Atoms count from 1.", "cell": [[7.6993, 0.0, 0.0], [-3.8496, 6.6678, 0.0], [0.0, 0.0, 60.2608]], "boundary_z": 37.68, "held_atoms": [1, 2, 8, 9, 15, 16, 22, 23, 29, 30, 31, 32, 131, 132, 133, 134, 135, 136, 137, 138], "clean": ["Si -1.913 3.333 7.995", "Si 0.012 4.444 8.754", "Si 0.012 4.442 11.109", "Si 1.936 5.553 11.896", "Si 1.936 5.551 14.253", "Si -3.838 6.663 15.038", "Si -3.838 6.661 17.394", "Si -3.838 6.667 7.996", "Si 1.937 1.110 8.755", "Si 1.937 1.108 11.110", "Si 3.861 2.219 11.897", "Si 3.862 2.217 14.255", "Si -1.913 3.329 15.040", "Si -1.913 3.328 17.397", "Si 1.937 3.333 7.995", "Si 3.862 4.444 8.755", "Si 3.862 4.442 11.110", "Si -1.913 5.553 11.896", "Si -1.913 5.551 14.253", "Si 0.011 6.662 15.040", "Si 0.011 6.661 17.398", "Si 0.012 6.667 7.995", "Si 5.786 1.110 8.755", "Si 5.787 1.108 11.110", "Si 0.012 2.219 11.896", "Si 0.012 2.218 14.253", "Si 1.936 3.329 15.040", "Si 1.936 3.328 17.397", "H -1.914 3.333 6.500", "H -3.838 6.666 6.501", "H 1.938 3.333 6.500", "H 3.862 0.000 6.500", "Si 1.935 1.105 18.182", "Si 1.934 1.103 20.539", "Si 3.861 2.214 21.319", "Si 3.861 2.211 23.674", "Si -1.919 3.324 24.467", "Si -1.922 3.321 26.823", "Si 0.011 4.428 27.583", "Si 0.011 4.418 29.929", "Si 1.910 5.543 30.739", "Si 0.011 4.438 18.187", "Si 0.011 4.437 20.546", "Si 1.938 5.550 21.328", "Si 1.939 5.548 23.686", "Si -3.839 6.658 24.489", "Si -3.838 6.657 26.855", "Si 1.947 1.107 27.620", "Si 1.957 1.110 29.981", "Si 3.867 2.212 30.849", "Si 5.787 1.104 18.181", "Si 5.787 1.103 20.538", "Si 0.010 2.213 21.331", "Si 0.010 2.210 23.690", "Si 1.939 3.323 24.463", "Si 1.942 3.321 26.817", "Si 3.857 4.427 27.634", "Si 3.855 4.422 30.001", "Si -1.897 5.542 30.714", "Si 3.861 4.439 18.181", "Si 3.861 4.437 20.538", "Si -1.916 5.549 21.328", "Si -1.918 5.548 23.686", "Si 0.010 6.658 24.463", "Si 0.010 6.656 26.818", "Si 5.773 1.104 27.618", "Si 5.765 1.103 29.977", "Si 0.007 2.201 30.727", "Si 1.878 5.535 33.091", "Si 3.869 6.615 33.716", "Si 3.847 6.447 36.024", "Si 1.733 1.111 37.039", "Si 3.878 2.238 33.247", "Si -1.846 3.363 33.961", "Si -1.551 3.440 36.352", "Si -0.151 6.390 36.385", "Si -1.858 5.531 33.056", "Si 3.844 -0.011 33.999", "Si 5.790 1.057 36.648", "Si 0.009 2.220 33.074", "Si 1.893 3.337 33.921", "Si 1.706 3.359 36.288", "Si 3.929 4.154 36.874", "Ti 1.299 1.754 39.672", "Ti 5.017 3.960 39.640", "Ti 0.149 4.449 38.188", "Ti 6.133 1.225 41.178", "Ti -0.668 6.205 41.246", "Ti 2.320 4.495 41.277", "Si -1.083 2.188 38.733", "Si -1.732 6.134 38.918", "Si 2.591 3.771 38.798", "Si -0.259 3.547 41.033", "Si -3.319 6.216 41.064", "Si 3.613 2.169 41.117", "Ti 5.141 3.977 42.354", "Ti 1.297 1.763 42.362", "Ti 0.325 4.500 43.645", "Ti 3.242 6.192 43.642", "Ti 4.179 1.201 43.654", "Si -1.043 2.141 43.646", "Si -1.725 6.196 43.679", "Si 2.815 3.572 43.682", "Si 1.278 6.099 39.729", "Ti 3.425 6.341 38.553", "Ti 4.048 1.268 38.544", "Ti 1.293 1.748 44.930", "Ti 5.152 3.966 44.923", "Ti 6.123 1.208 46.183", "Ti -0.643 6.193 46.192", "Ti 2.271 4.511 46.185", "Si -0.207 3.588 46.186", "Si -3.386 6.192 46.185", "Si 3.645 2.132 46.187", "Ti 5.150 3.969 47.450", "Ti 1.301 1.746 49.962", "Ti 1.300 1.747 47.450", "Ti 5.148 3.968 49.965", "Ti 0.331 4.515 48.718", "Ti 3.240 6.194 48.719", "Ti 4.180 1.204 48.721", "Ti 6.120 1.204 51.234", "Ti -0.637 6.191 51.234", "Ti 2.268 4.513 51.234", "Si -1.043 2.136 48.707", "Si -1.713 6.192 48.710", "Si 2.807 3.585 48.707", "Si -0.207 3.579 51.260", "Si -3.384 6.192 51.260", "Si 3.643 2.134 51.262", "Ti 5.151 3.969 52.498", "Ti 1.302 1.746 52.498", "Ti 0.330 4.508 53.761", "Ti 3.246 6.192 53.761", "Ti 4.179 1.207 53.761", "Si -1.043 2.130 53.761", "Si -1.708 6.192 53.761", "Si 2.806 3.586 53.761"], "doped": ["Si -1.913 3.333 8.093", "Si 0.012 4.444 8.852", "Si 0.007 4.434 11.205", "Si 1.931 5.544 11.991", "Si 1.927 5.536 14.347", "Si -3.848 6.646 15.130", "Si -3.852 6.638 17.485", "Si -3.838 6.667 8.093", "Si 1.937 1.110 8.853", "Si 1.932 1.100 11.206", "Si 3.856 2.210 11.992", "Si 3.852 2.202 14.348", "Si -1.923 3.312 15.132", "Si -1.927 3.305 17.489", "Si 1.937 3.333 8.093", "Si 3.862 4.444 8.853", "Si 3.857 4.433 11.206", "Si -1.918 5.544 11.991", "Si -1.922 5.536 14.346", "Si 0.001 6.646 15.133", "Si -0.003 6.638 17.489", "Si 0.012 6.667 8.093", "Si 5.786 1.110 8.853", "Si 5.782 1.100 11.206", "Si 0.006 2.210 11.991", "Si 0.002 2.202 14.346", "Si 1.926 3.313 15.132", "Si 1.921 3.305 17.489", "H -1.914 3.333 6.598", "H -3.838 6.666 6.598", "H 1.938 3.333 6.598", "H 3.862 0.000 6.598", "Si 1.920 1.081 18.272", "Si 1.916 1.072 20.628", "Si 3.841 2.183 21.406", "Si 3.838 2.174 23.760", "Si -1.942 3.285 24.551", "Si -1.949 3.276 26.906", "Si -0.015 4.382 27.664", "Si -0.016 4.370 30.008", "Si 1.884 5.493 30.817", "Si -0.004 4.415 18.277", "Si -0.008 4.407 20.635", "Si 1.918 5.518 21.416", "Si 1.915 5.510 23.773", "Si -3.864 6.619 24.574", "Si -3.868 6.610 26.939", "Si 1.915 1.060 27.703", "Si 1.918 1.055 30.062", "Si 3.825 2.154 30.929", "Si 5.772 1.081 18.271", "Si 5.768 1.072 20.627", "Si -0.009 2.181 21.418", "Si -0.013 2.172 23.776", "Si 1.915 3.284 24.546", "Si 1.914 3.274 26.899", "Si 3.828 4.378 27.715", "Si 3.823 4.366 30.080", "Si -1.928 5.484 30.789", "Si 3.846 4.415 18.271", "Si 3.842 4.407 20.627", "Si -1.936 5.518 21.416", "Si -1.941 5.510 23.773", "Si -0.014 6.621 24.549", "Si -0.019 6.612 26.902", "Si 5.744 1.058 27.703", "Si 5.732 1.054 30.061", "Si -0.027 2.155 30.810", "Si 1.845 5.489 33.168", "Si 3.841 6.567 33.786", "Si 3.890 6.421 36.086", "Si 1.787 1.050 37.128", "Si 3.817 2.157 33.326", "Si -1.920 3.287 34.018", "Si -1.668 3.332 36.399", "Si -0.088 6.253 36.485", "Si -1.898 5.464 33.129", "Si 3.801 -0.092 34.089", "Si 5.822 0.948 36.752", "Si -0.030 2.172 33.159", "Si 1.855 3.294 34.004", "Si 1.644 3.333 36.371", "Si 3.871 4.213 37.033", "Ti 1.383 1.756 39.698", "Ti 5.028 4.039 39.612", "Co -0.014 4.259 37.689", "Ti 6.128 1.241 41.074", "Ti -0.607 6.273 41.303", "Ti 2.285 4.626 41.302", "Si -0.963 2.314 38.695", "Si -1.352 6.027 38.833", "Si 2.249 4.017 38.779", "Si -0.217 3.565 41.206", "Si -3.323 6.270 41.107", "Si 3.659 2.229 41.127", "Ti 5.156 4.047 42.349", "Ti 1.356 1.794 42.374", "Ti 0.350 4.553 43.694", "Ti 3.246 6.236 43.632", "Ti 4.207 1.229 43.640", "Si -1.011 2.198 43.575", "Si -1.713 6.225 43.708", "Si 2.831 3.606 43.698", "Si 1.098 5.973 39.427", "Ti 3.544 6.442 38.622", "Ti 4.114 1.547 38.531", "Ti 1.294 1.781 44.931", "Ti 5.176 3.982 44.920", "Ti 6.131 1.230 46.172", "Ti -0.630 6.216 46.206", "Ti 2.277 4.534 46.202", "Si -0.197 3.609 46.210", "Si -3.377 6.212 46.174", "Si 3.654 2.156 46.175", "Ti 5.155 3.989 47.451", "Ti 1.303 1.757 49.965", "Ti 1.310 1.763 47.452", "Ti 5.154 3.977 49.968", "Ti 0.336 4.527 48.732", "Ti 3.246 6.209 48.716", "Ti 4.188 1.218 48.716", "Ti 6.123 1.211 51.229", "Ti -0.634 6.197 51.235", "Ti 2.271 4.520 51.234", "Si -1.036 2.150 48.701", "Si -1.706 6.205 48.715", "Si 2.812 3.599 48.712", "Si -0.204 3.586 51.264", "Si -3.381 6.197 51.259", "Si 3.645 2.140 51.260", "Ti 5.151 3.969 52.498", "Ti 1.302 1.746 52.498", "Ti 0.330 4.508 53.761", "Ti 3.246 6.192 53.761", "Ti 4.179 1.207 53.761", "Si -1.043 2.130 53.761", "Si -1.708 6.192 53.761", "Si 2.806 3.586 53.761"]}, "notes_on_the_results": {"warnings": ["At the interface r²SCAN puts Co 0.44 eV lower as an interstitial, so the main values aren't those of its lowest site.", "In r²SCAN a site in the first atomic layer of Ti₅Si₃ is only 0.07 eV over the interface's lowest and gives a shift of +0.09 eV, so the shift hangs on which is taken."]}, "run_times": ["r²SCAN relaxation in our DFT code, 67 runs (138 to 139 atoms): 154 to 2,066 s each on 16 vCPUs (AMD EPYC, Intel Xeon).", "search of the dopant's sites with the learned potential PET-MAD (138 atoms): 538 s on 16 vCPUs (AMD EPYC).", "r²SCAN single point in our DFT code, 25 runs (2 to 139 atoms): 3 to 519 s each on 16 vCPUs (AMD EPYC).", "HSE06 single point in our DFT code, 10 runs (138 to 139 atoms): 192 to 446 s each on 32 vCPUs (AMD EPYC).", "HSE06 single point in our DFT code (2 atoms): 7 s on 16 vCPUs (AMD EPYC).", "HSE06 single point in our DFT code (16 atoms): 84 s on 16 vCPUs (AMD EPYC).", "r²SCAN relaxation in our DFT code, 4 runs (552 atoms): 954 to 1,844 s each on 60 vCPUs (Intel Xeon).", "r²SCAN single point in our DFT code, 4 runs (552 atoms): 591 to 1,139 s each on 60 vCPUs (Intel Xeon).", "r²SCAN band edges of a bulk crystal in our DFT code, 2 runs (2 atoms): 5 s each on 16 vCPUs (AMD EPYC).", "HSE06 band edges of a bulk crystal in our DFT code (2 atoms): 7 s on 16 vCPUs (AMD EPYC)."]}